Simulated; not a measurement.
{"formula": "BaNb2V2O11", "space_group": "R-3m", "property": "Raman spectrum", "method": {"name": "harmonic modes at Γ, from force constants, Born charges and Raman tensors by perturbation theory in r²SCAN, with Placzek's formula for a powder's areas at 532 nm and 300 K, off resonance", "program": "The DFT code, with our own scripts for the modes, their symmetries and their areas", "known_error": "In our tests on 40 insulators, half of 110 measured Raman lines were met within 1.4%, and nine in ten within 7%; none of those crystals had an imaginary mode at Γ."}, "notes": ["Strongest means of largest area. Widths aren't calculated, and a narrow line may stand taller.", "Only a few kinds of bond are examined in naming a mode's motion, so it may also stretch others.", "The remaining notes are on the crystal's structure and ground state.", "In our tests on thirteen oxides of pentavalent V, the gap in r²SCAN was from 13% narrower than the measured one to 30% wider, and more often wider."], "caution": "Some of these results are doubtful; see the notes after them.", "values": {"lines_allowed_by_symmetry": 11, "strongest_line_cm-1": null, "strongest_line_percent_of_area": null, "strongest_line_efficiency_1e-9_per_cm_per_sr": null, "total_efficiency_1e-9_per_cm_per_sr": null, "lines": [{"frequency_cm-1": 127, "symmetry": "Eg", "area_percent_of_strongest": null, "kinetic_energy_and_motion": "O 67%, V 30%; shifts VO₄ groups"}, {"frequency_cm-1": 186, "symmetry": "A1g", "area_percent_of_strongest": null, "kinetic_energy_and_motion": "V 54%, O 35%; shifts VO₄ groups"}, {"frequency_cm-1": 193, "symmetry": "Eg", "area_percent_of_strongest": null, "kinetic_energy_and_motion": "O 93%; turns VO₄ groups"}, {"frequency_cm-1": 311, "symmetry": "Eg", "area_percent_of_strongest": null, "kinetic_energy_and_motion": "Nb 93%"}, {"frequency_cm-1": 326, "symmetry": "A1g", "area_percent_of_strongest": null, "kinetic_energy_and_motion": "Nb 55%, O 30%, V 15%"}, {"frequency_cm-1": 340, "symmetry": "Eg", "area_percent_of_strongest": null, "kinetic_energy_and_motion": "O 96%; bends VO₄ groups"}, {"frequency_cm-1": 421, "symmetry": "Eg", "area_percent_of_strongest": null, "kinetic_energy_and_motion": "O 74%, V 26%; bends VO₄ groups"}, {"frequency_cm-1": 446, "symmetry": "A1g", "area_percent_of_strongest": null, "kinetic_energy_and_motion": "O 67%, Nb 32%"}, {"frequency_cm-1": 719, "symmetry": "Eg", "area_percent_of_strongest": null, "kinetic_energy_and_motion": "O 63%, V 35%; stretches V–O antisymmetrically"}, {"frequency_cm-1": 946, "symmetry": "A1g", "area_percent_of_strongest": null, "kinetic_energy_and_motion": "O 96%; stretches V–O symmetrically"}, {"frequency_cm-1": 971, "symmetry": "A1g", "area_percent_of_strongest": null, "kinetic_energy_and_motion": "O 72%, V 28%; stretches V–O antisymmetrically"}], "optical_modes_by_where_symmetry_allows_them": {"Raman": "5A1g + 6Eg", "infrared": "7A2u + 9Eu", "neither Raman nor infrared": "2A1u + A2g"}, "mean_electronic_permittivity": 4.43}, "structure": {"cell": {"a": 5.556, "c": 28.258}, "sites": [["Ba", "3a", 0, 0, 0], ["Nb", "6c", 0, 0, 0.1306], ["V", "6c", 0, 0, 0.3982], ["O", "6c", 0, 0, 0.3402], ["O", "9d", 0.5, 0, 0.5], ["O", "18h", 0.1616, 0.8384, 0.0831]], "relaxed_in": "r²SCAN", "starting_structure": "a calculated one from the Materials Project"}, "ground_state": {"method": "r²SCAN", "program": "dft", "energy_above_hull_meV_per_atom": 0, "magnetic_order": "none"}, "notes_on_the_results": {"notes": ["By the unsettled areas, the line of largest area, at 719 cm⁻¹ and of symmetry Eg, has an efficiency of 361 × 10⁻⁹ per cm and steradian, and 18% of the area of all the lines. Together, they have 1988 × 10⁻⁹ per cm and steradian.", "The line at 186 cm⁻¹ is 99% as strong as the strongest, so a small error could make them change places.", "No strongest line or area counts as a value, since the structure is unstable as calculated.", "For the three strongest lines by the unsettled areas, the sites with at least 15% of the kinetic energy are: O3 (63%) and V (35%) in the Eg line at 719 cm⁻¹; V (54%), O1 (18%) and O3 (17%) in the A1g line at 186 cm⁻¹; O3 (94%) in the Eg line at 340 cm⁻¹. An element's sites are numbered in the structure's order.", "With a least direct gap of only 2.62 eV in r²SCAN, the Raman strengths are rough, and in our test a gap of 1.2 eV gave ZnO the wrong strongest line. They grow fast as a gap narrows, so any error in the gap shows in them, and a laser of 2.33 eV that is near the real gap, or above it, gives other strengths, by resonance.", "An imaginary frequency means that in r²SCAN the crystal would distort along that vibration. Moving the atoms along the vibration at 40i cm⁻¹ would lower the space group to Cm or C2, or further, depending on how its components are combined.", "An imaginary mode, Eu at 40i cm⁻¹, isn't Raman-active, and so isn't among the lines.", "Its harmonic spectrum, by frozen waves, has a mode of 40i cm⁻¹ at Γ, so the crystal may distort at 0 K, and all of this is for the undistorted structure."]}, "run_times": {"this_property": ["r²SCAN DFPT Γ-point phonons, permittivity and Born charges with their ground state (16 atoms, 64 k-points, further k-points of its own for the field's response): 32 s on 16 vCPUs (AMD EPYC).", "r²SCAN DFPT Raman tensors and χ⁽²⁾ with their ground state (16 atoms, 4×4×4 k-mesh, further k-points of its own for the field's response): 63 s on 16 vCPUs (AMD EPYC).", "Together these used 25 vCPU-minutes."]}}